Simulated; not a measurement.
{"material": "bilayer GeAs₂", "family": "bilayers of layered halides, oxides and other crystals", "design": {"layer": "GeAs2"}, "joint": "bilayer GeAs₂", "method": "Two layers in vacuum, at 0 K, with their atoms and lattice relaxed in r²SCAN+rVV10 (PAW, 500 eV, and 700 eV for the lattice). They are also pressed up to 1.2 Å closer and relaxed again, and the lower minimum is kept. Stiffnesses are those between the layers' centres of mass, with each plane of atoms free to move as a whole, and that for shear is the mean of two directions. The parted layers keep the joint's lattice. Where a crystal has two unlike gaps that alternate, only one is calculated. Band gaps are found on a k-mesh, where any spin–orbit shift is r²SCAN's, and any shift to HSE06 is interpolated from a mesh that may be coarser. Energies and forces have no spin–orbit coupling or dipole correction. No other stacking, magnetic order or charge-density wave is sought.", "check_against_measurements": {"summary": "The gap was compared with those of 43 bulk crystals (Crystallography Open Database), 36 of them with halogens outermost. On the 40 that gave a value it was 0.02 Å too wide on average, and 0.11 Å off in a change between two of them, against 1.0 Å for predicting none. Only three had gaps under 2 Å, which came out about 0.16 Å too narrow, and without them the error is 0.09 Å against 0.46. All but one had at most 8 atoms in a layer's cell, as only half of the list does. The comparison leaves out hydroxides, which are unchecked, and five layers with pnictogens outermost that had been compared earlier, one of which was 1.1 Å wider than its bulk crystal. The stiffnesses were compared with 13 crystals' each, nearly all from a bulk crystal's elastic constants or vibrations, which needn't be a bilayer's. A change in the shear stiffness was off by a factor of 2.3, against 2.7 for predicting none, and one in the normal stiffness by a factor of 2.6, which is no better than predicting none. Without that same pnictogen the factors are 1.5 and 1.9. The work of separation is unchecked.", "properties": {"gap between the layers": {"bar": "met", "least_change_taken_as_resolved": "0.35 Å"}}, "failed": {"normal stiffness": "an error in a change of 0.96 in the logarithm, against a bar of 0.25 and 0.88 for predicting no change"}}, "start": "The layers began as they lie in a library's structure of the crystal, in space group 55, which a learned potential had relaxed. Their gap began at 1.67 Å. Once relaxed, they were pressed 1.0 Å closer and relaxed again, which led to the same energy, within 0.002 J/m².", "spins": "The calculation has no spin polarisation.", "k_mesh": [15, 6], "values": {"normal_stiffness_GPa_per_nm": 50.1, "breathing_mode_per_cm": 28.3, "breathing_mode_share_of_rigid_motion": 0.88, "shear_stiffness_GPa_per_nm": 20.5, "shear_modes_per_cm": [15.8, 17.1], "gap_between_outermost_nuclei_angstrom": 1.348, "nearest_atoms": "As–As", "nearest_distance_angstrom": 3.3, "work_of_separation_J_per_m2": 0.325, "rigid_pull_angstrom_and_J_per_m2": [[-0.361, 0.0494], [-0.181, 0.0103], [-0.001, 0.0], [0.179, 0.0072], [0.359, 0.0247], [0.539, 0.0476], [0.719, 0.0728], [0.899, 0.0984], [1.079, 0.123]], "one_layer_as_it_lies_in_the_joint": {"method": "HSE06 plus r²SCAN's spin–orbit shift", "band_gap_eV": 1.84}, "bilayer": {"method": "HSE06 plus r²SCAN's spin–orbit shift", "band_gap_eV": 1.45}}, "structure_before_relaxing": {"lattice_angstrom": [[3.8204, 0.0, 0.0], [0.0, 10.7002, 0.0], [0.0, 0.0, 29.16]], "symbols": ["Ge", "As", "As", "As", "Ge", "Ge", "As", "As", "As", "As", "Ge", "As", "Ge", "As", "As", "As", "Ge", "As", "Ge", "As", "As", "As", "Ge", "As"], "positions_angstrom": [[0.0, 4.558, 12.245], [1.91, 5.989, 12.936], [0.0, 3.793, 9.896], [0.0, 2.578, 13.746], [1.91, 7.621, 11.051], [1.91, 2.271, 10.372], [1.91, 1.295, 12.697], [0.0, 9.144, 11.527], [1.91, 6.645, 8.726], [1.91, 0.639, 8.487], [0.0, 9.908, 9.178], [0.0, 7.928, 7.677], [0.0, 6.142, 16.915], [1.91, 4.711, 16.224], [0.0, 8.123, 15.414], [0.0, 6.907, 19.264], [1.91, 3.079, 18.109], [1.91, 9.405, 16.463], [1.91, 8.429, 18.788], [0.0, 1.557, 17.633], [1.91, 4.055, 20.434], [1.91, 10.061, 20.673], [0.0, 0.792, 19.982], [0.0, 2.773, 21.483]], "layer": [0, 0, 0, 0, 0, 0, 0, 0, 0, 0, 0, 0, 1, 1, 1, 1, 1, 1, 1, 1, 1, 1, 1, 1]}, "structure": {"lattice_angstrom": [[3.7117, 0.0, 0.0], [0.0, 10.4263, 0.0], [0.0, 0.0, 29.16]], "symbols": ["Ge", "As", "As", "As", "Ge", "Ge", "As", "As", "As", "As", "Ge", "As", "Ge", "As", "As", "As", "Ge", "As", "Ge", "As", "As", "As", "Ge", "As"], "positions_angstrom": [[0.0, 4.394, 12.422], [1.856, 5.838, 13.052], [0.0, 3.651, 10.112], [0.0, 2.431, 13.907], [1.856, 7.379, 11.148], [1.856, 2.123, 10.543], [1.856, 1.147, 12.859], [0.0, 8.9, 11.598], [1.856, 6.408, 8.835], [1.856, 0.63, 8.604], [0.0, 9.637, 9.28], [0.0, 7.689, 7.794], [0.0, 6.033, 16.739], [1.856, 4.589, 16.109], [0.0, 7.995, 15.254], [0.0, 6.776, 19.049], [1.856, 3.047, 18.013], [1.856, 9.28, 16.302], [1.856, 8.303, 18.618], [0.0, 1.527, 17.563], [1.856, 4.019, 20.326], [1.856, 9.796, 20.557], [0.0, 0.79, 19.881], [0.0, 2.738, 21.367]], "layer": [0, 0, 0, 0, 0, 0, 0, 0, 0, 0, 0, 0, 1, 1, 1, 1, 1, 1, 1, 1, 1, 1, 1, 1]}, "run_times": ["r²SCAN+rVV10 relaxation of the lattice in the DFT code, 2 runs (24 atoms): 361 to 528 s each on 16 vCPUs (AMD EPYC).", "r²SCAN+rVV10 relaxation, 3 runs (12 to 24 atoms): 46 to 184 s each on 16 vCPUs (AMD EPYC).", "r²SCAN+rVV10 single points, 19 runs (24 atoms): 180 to 1,771 s each on 16 vCPUs (AMD EPYC, Intel Xeon).", "r²SCAN+rVV10 band edges, 4 runs (12 to 24 atoms): 19 to 93 s each on 16 vCPUs (AMD EPYC, Intel Xeon).", "r²SCAN spin–orbit band edges (12 atoms): 322 s on 16 vCPUs (AMD EPYC).", "HSE06 band edges, 2 runs (12 to 24 atoms): 226 to 1,546 s each on 16 vCPUs (AMD EPYC, Intel Xeon).", "r²SCAN spin–orbit band edges (24 atoms): 229 s on 60 vCPUs (AMD EPYC)."]}